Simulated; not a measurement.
{"formula": "MnCr2S4", "space_group": "Fd-3m", "property": "sound speeds, the Debye temperature, and rough estimates of the thermal conductivity", "method": {"name": "Christoffel's equation for sound, starting from the crystal as relaxed in RPBE", "program": "dft", "run_in": "RPBE", "by_quantity": ["Debye temperature, longitudinal speed of sound, transverse speed of sound: RPBE, from the elastic constants"], "in_general": "The elastic constants, from strained cells in the ground state's own method, give the speeds and the Debye temperature. Cahill's model gives the conductivity of a glass, and Slack's formula a rough one for the crystal, with no scattering calculated and the anharmonicity guessed from Poisson's ratio. In our test on 51 measured crystals, with r²SCAN's elastic constants, Slack's was typically off by a factor of 2.6, either way. The ground state's own program gives the stresses. Our own scripts fit the elastic constants to them, and apply the published formulas."}, "values": {"longitudinal_sound_speed_of_a_polycrystal_in_km/s": 5.73, "shear_sound_speed_of_a_polycrystal_in_km/s": 3.04, "Debye_mean_of_the_sound_speeds_in_km/s": 3.39, "highest_sound_speed_in_any_direction_in_km/s": 5.91, "lowest_sound_speed_in_any_direction_in_km/s": 2.7, "acoustic_impedance_of_a_polycrystal_in_MRayl": 20.6, "Debye_temperature_from_the_elastic_constants_in_K": 378, "least_lattice_thermal_conductivity_at_300_K_by_Cahill's_model_in_W/(m_K)": 0.83, "lattice_thermal_conductivity_at_300_K_by_Slack's_formula_in_W/(m_K)": 3.2}, "structure": {"origin_choice": 2, "cell": {"a": 10.199}, "sites": [["Mn", "8a", 0.125, 0.125, 0.125], ["Cr", "16d", 0.5, 0.5, 0.5], ["S", "32e", 0.2613, 0.2613, 0.2613]], "relaxed_in": "RPBE", "starting_structure": "a measured one from the Crystallography Open Database"}, "notes_on_the_results": {"notes": ["Sound, from the elastic constants by the DFT code's RPBE: in a polycrystal 5.73 km/s lengthwise and 3.04 in shear, from a bulk modulus of 74.0 GPa, a shear modulus of 33.2 GPa and a density of 3.60 g/cm³. Its acoustic impedance is 20.6 MRayl.", "The three waves' speeds in km/s are 5.50, 3.29 and 3.29 along a. Over all directions they range from 2.70 to 5.91.", "Debye temperature: 378 K, from a mean speed of 3.39 km/s, which is over the single crystal's directions and weights the slowest waves most.", "Cahill's model gives 0.83 W/(m K) at 300 K for the conductivity that its lattice would have as a glass, which is roughly the least that it could have.", "Slack's formula gives 3.2 W/(m K) at 300 K, for 14 atoms in the primitive cell and a Grüneisen parameter of 1.80, which is only guessed from Poisson's ratio, 0.30. No scattering of phonons was calculated."]}, "run_times": {"this_calculation": ["RPBE relaxation in a fixed cell for the elastic constants, 3 runs (14 atoms, 6×6×6 k-mesh, spin-polarised): from 18 s (1 step) to 75 s (4 steps) on 16 vCPUs, summing to 2.0 min."]}}